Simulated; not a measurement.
{"formula": "VPt6Zn", "space_group": "P4/mmm", "property": "Bader charges", "method": {"name": "r²SCAN, with Bader's analysis of the density", "program": "our DFT code", "known_error": "In our tests on over 100 crystals, our DFT code's and VASP's mean charges of an element differed by 0.01 e in the median, and by about 0.3 e at most, in perchlorates, where our DFT code's match a calculation with all the electrons."}, "notes": ["Sites are numbered by element in the order of the structure's list, and are given only where an element's atoms differ by 0.05 e or more.", "A Bader charge is not an oxidation state: in a salt it's usually smaller, and in an alloy it also counts how the atoms share the space.", "Our own script averages the atoms' charges, and gives any maximum of the density on a bond between two like atoms of a non-metal or metalloid to those atoms.", "Electrons between the atoms, as in an electride, count as an atom's unless the density has a maximum there.", "The values leave out spin–orbit coupling.", "The remaining notes are on the crystal's structure and ground state.", "r²SCAN can give a metal moments that are too large, or that the real one lacks, and can choose the wrong order."], "caution": "The crystal's structure or ground state is in some doubt; see the notes after the results.", "structure": {"cell": {"a": 3.895, "c": 7.763}, "sites": [["V", "1a", 0, 0, 0], ["Pt", "1c", 0.5, 0.5, 0], ["Pt", "1d", 0.5, 0.5, 0.5], ["Pt", "4i", 0, 0.5, 0.2458], ["Zn", "1b", 0, 0, 0.5]], "relaxed_in": "r²SCAN", "starting_structure": "a calculated one from the Alexandria database"}, "values": {"mean_charges_e": {"V": 1.45, "Pt": -0.37, "Zn": 0.77}, "charges_of_unlike_sites_e": {"Pt1": -0.41, "Pt2": -0.31, "Pt3": -0.37}, "mean_basin_volumes_Å3": {"V": 8.9, "Pt": 16.5, "Zn": 10.0}}, "ground_state": {"method": "r²SCAN", "program": "our DFT code", "energy_above_hull_meV_per_atom": 0, "magnetic_order": "antiferromagnetic", "kind_of_order_is_decided_in_this_method": false}, "notes_on_the_results": {"notes": ["The remaining notes are on the crystal's structure and ground state.", "The magnetic order is undecided, since the lowest states are too close to rank with confidence."]}, "run_times": {"this_property": ["Our DFT code, r²SCAN single point with Bader charges (16 atoms, 392 k-points, spin-polarised): 40 s on 16 vCPUs (AMD EPYC)."]}}